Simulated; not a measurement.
{"material": "LaLuO₃/LaScO₃ on BaSnO₃(001)", "family": "junctions of perovskite oxides", "design": {"substrate": "BaSnO3", "face": "001", "first": "LaLuO3", "second": "LaScO3"}, "junction": "LaLuO₃/LaScO₃ on BaSnO₃(001)", "structure": "perovskite", "substrate": "BaSnO₃", "face": "(001)", "method": {"program": "dft", "version": "0.2.0 for most permittivities and relaxations of superlattices", "settings": "PAW at 520 eV. Each layer is relaxed in r²SCAN as a strained bulk crystal. Its band edges are those of a dielectric-dependent hybrid, which is PBE0 with its share of exact exchange set once to the inverse of the layer's electronic permittivity in r²SCAN. r²SCAN adds the shifts from a finer k-mesh and from spin–orbit coupling. The potentials at the atoms of an r²SCAN superlattice line up the two layers, whose middles are held while the interfaces relax, and the barriers are the mean of its two interfaces'."}, "check_against_measurements": {"summary": "The barrier for holes was compared with five measured junctions (Schafranek et al., 2011; Treske et al., 2015; Baniecki et al., 2017; Kim et al., 2019; Hoffmann et al., 2026), which are too few for a verdict. Two of the five are photoemission values that their authors think 0.3 and 0.4 eV too small, and two more junctions were left out since laboratories disagree. Its mean error was 0.58 eV in a value, more than the measured values' mean size of 0.34 eV, and 0.43 eV in a change between two junctions, which beats predicting no change (0.73 eV) only through one of the five. Two barriers calculated as 1.1 eV were measured as 0.16 and 0.30 eV, and one calculated as −0.54 eV as 0.15 eV. HSE06, which hadn't been chosen beforehand, did better on the same five, with 0.37 eV in a value and 0.16 eV in a change. The barrier for electrons did worse than predicting no change, with a mean error of 1.2 eV on six junctions, whose values were derived from valence offsets and gaps, or from tunnelling fits that their authors call underestimates (Kim et al., 2017 and 2019; Cho et al., 2021). Alloys and the gaps are unchecked.", "properties": {"barrier for holes": {"bar": "missed, with too few cases, an error in a change of 0.43 eV, against a bar of 0.35 and 0.73 for predicting no change, and an error in a value of 0.58 eV, against a bar of 0.17", "least_change_taken_as_resolved": "0.75 eV"}}, "failed": {"barrier for electrons": "an error in a change of 0.83 eV, against a bar of 0.13 and 0.27 for predicting no change"}}, "warnings": "An alloy is one small ordered cell, the interfaces are undoped, and the atoms don't vibrate. Whether a layer could be grown, or would relax its strain, separate or take another structure, is untested. Each bulk layer keeps a centre of inversion, so a ferroelectric is calculated unpolarised. The superlattice's free planes can polarise. In five junctions with a titanate, barring their moves in the plane changed the r²SCAN line-up by up to 0.05 eV. Relaxed in the DFT code's r²SCAN, eleven alloys' lattice constants lay from 0.1% below to 0.8% above the interpolated ones, so an alloy's strains can be out by that much. Two B cations in equal amounts are in rock-salt order, whose gap may be far from a random alloy's. The layers share an AO plane at one interface and a BO₂ plane at the other, and the barriers are the mean of the two. Those planes leave no charge even where the cations' valences differ, so any electron gas is left out.", "definitions": "The barrier for electrons is the second layer's conduction edge less the first's, and that for holes is the first's valence edge less the second's. Of the four methods, the last is the result, and the only one that the check against measurements speaks of. The substrate only sets the lattice in the plane. Strain is positive under tension, against a lattice that in an alloy is interpolated linearly between calculated ones.", "barriers_from_the_first_layer_into_the_second_eV": {"r²SCAN": {"electrons": -0.734, "holes": 0.472}, "HSE06": {"electrons": -0.78, "holes": 0.133}, "dielectric-dependent hybrid": {"electrons": -0.838, "holes": 0.074}, "that hybrid with spin–orbit coupling": {"electrons": -0.837, "holes": 0.273}}, "calculated_alignment": "staggered (type II)", "layers": [{"material": "LaLuO₃", "is_an_ordered_model_of_an_alloy": false, "strains_along_the_cell_vectors_in_the_plane_percent": [-1.23, -1.23], "principal_strains_in_the_plane_percent": [-1.23, -1.23], "strain_along_the_growth_percent": 1.19, "mean_bonds_A": {"Lu–O": 2.201}, "warning": "The spin–orbit shift of a valence edge with Lu 4f in it is r²SCAN's, and is too large. In LaLuO₃ the DFT code gives 0.21 eV in r²SCAN, and 0.04 eV in the hybrid itself.", "mean_B_O_B_angles_degrees": {"in the plane": 142.5, "across the plane": 141.6}, "electronic_permittivity_r2scan": 4.37, "share_of_exact_exchange": 0.229, "orbitals_of_the_edges_r2scan": {"valence": {"O 2p": 0.665, "Lu 5p": 0.006, "Lu 4f": 0.29, "La 5p": 0.005, "La 5d": 0.025, "La 4f": 0.008}, "conduction": {"O 2p": 0.018, "Lu 5d": 0.311, "La 5d": 0.125, "La 4f": 0.546}}, "gap_eV": {"r²SCAN": 4.585, "HSE06": 6.299, "dielectric-dependent hybrid": 6.814, "that hybrid with spin–orbit coupling": 6.608}, "structure_before_relaxing_A": {"symbols": ["O", "O", "O", "O", "O", "O", "O", "O", "O", "O", "O", "O", "Lu", "Lu", "Lu", "Lu", "La", "La", "La", "La"], "cell": [[5.842, 0.0, 0.0], [0.0, 5.842, 0.0], [0.0, 0.0, 8.42756]], "positions": [[1.31445, 1.60655, -0.210691], [4.23545, 1.31445, 0.210691], [1.60655, 4.52755, -0.210691], [4.52755, 4.23545, 0.210691], [0.292097, 0.0, 2.10689], [2.628903, 2.921, 2.10689], [1.31445, 1.60655, 4.424471], [4.23545, 1.31445, 4.003089], [1.60655, 4.52755, 4.424471], [4.52755, 4.23545, 4.003089], [-0.292097, 0.0, 6.32067], [3.213097, 2.921, 6.32067], [0.0, 0.0, 0.0], [2.921, 2.921, 0.0], [0.0, 0.0, 4.21378], [2.921, 2.921, 4.21378], [2.921, 0.0, 2.10689], [0.0, 2.921, 2.10689], [2.921, 0.0, 6.32067], [0.0, 2.921, 6.32067]]}, "structure_after_relaxing_A": {"symbols": ["O", "O", "O", "O", "O", "O", "O", "O", "O", "O", "O", "O", "Lu", "Lu", "Lu", "Lu", "La", "La", "La", "La"], "cell": [[5.842, 0.0, 0.0], [0.0, 5.842, 0.0], [0.0, 0.0, 8.464541]], "positions": [[1.153194, 1.770396, 7.916285], [4.074194, 1.150604, 0.548256], [1.767806, 4.691396, 7.916285], [4.688806, 4.071604, 0.548256], [0.687268, 0.267936, 2.116135], [2.233732, 3.188936, 2.116135], [1.153194, 1.770396, 4.780526], [4.074194, 1.150604, 3.684014], [1.767806, 4.691396, 4.780526], [4.688806, 4.071604, 3.684014], [5.154732, -0.267936, 6.348405], [3.608268, 2.653064, 6.348405], [0.0, 0.0, -0.0], [2.921, 2.921, -0.0], [-0.0, 0.0, 4.23227], [2.921, 2.921, 4.23227], [3.003494, -0.259789, 2.116135], [-0.082494, 2.661211, 2.116135], [2.838506, 0.259789, 6.348405], [0.082494, 3.180789, 6.348405]]}}, {"material": "LaScO₃", "is_an_ordered_model_of_an_alloy": false, "strains_along_the_cell_vectors_in_the_plane_percent": [1.9, 1.9], "principal_strains_in_the_plane_percent": [1.9, 1.9], "strain_along_the_growth_percent": -1.56, "mean_bonds_A": {"Sc–O": 2.123}, "mean_B_O_B_angles_degrees": {"in the plane": 149.8, "across the plane": 145.2}, "electronic_permittivity_r2scan": 4.63, "share_of_exact_exchange": 0.216, "orbitals_of_the_edges_r2scan": {"valence": {"O 2p": 0.976, "La 5p": 0.006, "La 5d": 0.01}, "conduction": {"O 2p": 0.02, "Sc 3d": 0.629, "La 5d": 0.094, "La 4f": 0.256}}, "gap_eV": {"r²SCAN": 4.322, "HSE06": 5.653, "dielectric-dependent hybrid": 6.05, "that hybrid with spin–orbit coupling": 6.044}, "structure_before_relaxing_A": {"symbols": ["O", "O", "O", "O", "O", "O", "O", "O", "O", "O", "O", "O", "Sc", "Sc", "Sc", "Sc", "La", "La", "La", "La"], "cell": [[5.842, 0.0, 0.0], [0.0, 5.842, 0.0], [0.0, 0.0, 8.015902]], "positions": [[1.31445, 1.60655, -0.200415], [4.23545, 1.31445, 0.200415], [1.60655, 4.52755, -0.200415], [4.52755, 4.23545, 0.200415], [0.292075, 0.0, 2.003976], [2.628925, 2.921, 2.003976], [1.31445, 1.60655, 4.208366], [4.23545, 1.31445, 3.807537], [1.60655, 4.52755, 4.208366], [4.52755, 4.23545, 3.807537], [-0.292075, 0.0, 6.011927], [3.213075, 2.921, 6.011927], [0.0, 0.0, 0.0], [2.921, 2.921, 0.0], [0.0, 0.0, 4.007951], [2.921, 2.921, 4.007951], [2.921, 0.0, 2.003976], [0.0, 2.921, 2.003976], [2.921, 0.0, 6.011927], [0.0, 2.921, 6.011927]]}, "structure_after_relaxing_A": {"symbols": ["O", "O", "O", "O", "O", "O", "O", "O", "O", "O", "O", "O", "Sc", "Sc", "Sc", "Sc", "La", "La", "La", "La"], "cell": [[5.842, 0.0, 0.0], [0.0, 5.842, 0.0], [0.0, 0.0, 7.980594]], "positions": [[1.202658, 1.730012, 7.565285], [4.123658, 1.190988, 0.415309], [1.718342, 4.651012, 7.565285], [4.639342, 4.111988, 0.415309], [0.591593, 0.203109, 1.995149], [2.329407, 3.124109, 1.995149], [1.202658, 1.730012, 4.405606], [4.123658, 1.190988, 3.574988], [1.718342, 4.651012, 4.405606], [4.639342, 4.111988, 3.574988], [5.250407, -0.203109, 5.985446], [3.512593, 2.717891, 5.985446], [0.0, -0.0, 0.0], [2.921, 2.921, 0.0], [0.0, -0.0, 3.990297], [2.921, 2.921, 3.990297], [2.967353, -0.247521, 1.995149], [-0.046353, 2.673479, 1.995149], [2.874647, 0.247521, 5.985446], [0.046353, 3.168521, 5.985446]]}}], "superlattice": {"thicknesses_A": {"LaLuO₃": 23.3, "LaScO₃": 25.9}, "atoms_held": [1, 3, 6, 8, 11, 14, 17, 20, 23, 26, 29, 31, 34, 36, 39, 42, 45, 48, 51, 53, 56, 59, 63, 66, 70, 73, 76, 79, 82, 85, 89, 92, 95, 98, 102, 105, 108, 111, 115, 118], "structure_before_relaxing_A": {"symbols": ["O", "O", "O", "O", "O", "O", "O", "O", "O", "O", "O", "O", "O", "O", "O", "O", "O", "O", "O", "O", "O", "O", "O", "O", "O", "O", "O", "O", "O", "O", "O", "O", "O", "Lu", "Lu", "Lu", "Lu", "Lu", "Lu", "Lu", "Lu", "Lu", "Lu", "Lu", "La", "La", "La", "La", "La", "La", "La", "La", "La", "La", "La", "O", "O", "O", "O", "O", "O", "O", "O", "O", "O", "O", "O", "O", "O", "O", "O", "O", "O", "O", "O", "O", "O", "O", "O", "O", "O", "O", "O", "O", "O", "O", "O", "O", "O", "O", "O", "O", "O", "O", "Sc", "Sc", "Sc", "Sc", "Sc", "Sc", "Sc", "Sc", "Sc", "Sc", "Sc", "Sc", "Sc", "La", "La", "La", "La", "La", "La", "La", "La", "La", "La", "La", "La", "La"], "cell": [[5.842, 0.0, 0.0], [0.0, 5.842, 0.0], [0.0, 0.0, 49.214418]], "positions": [[1.153194, 1.770396, 48.666163], [1.153194, 1.770396, 7.916285], [1.153194, 1.770396, 16.380826], [4.074194, 1.150604, 9.012797], [4.074194, 1.150604, 17.477338], [1.767806, 4.691396, 48.666163], [1.767806, 4.691396, 7.916285], [1.767806, 4.691396, 16.380826], [4.688806, 4.071604, 9.012797], [4.688806, 4.071604, 17.477338], [0.687268, 0.267936, 2.116135], [0.687268, 0.267936, 10.580676], [0.687268, 0.267936, 19.045217], [2.233732, 3.188936, 2.116135], [2.233732, 3.188936, 10.580676], [2.233732, 3.188936, 19.045217], [1.153194, 1.770396, 4.780526], [1.153194, 1.770396, 13.245067], [1.153194, 1.770396, 21.709608], [4.074194, 1.150604, 3.684014], [4.074194, 1.150604, 12.148555], [4.074194, 1.150604, 20.613096], [1.767806, 4.691396, 4.780526], [1.767806, 4.691396, 13.245067], [1.767806, 4.691396, 21.709608], [4.688806, 4.071604, 3.684014], [4.688806, 4.071604, 12.148555], [4.688806, 4.071604, 20.613096], [5.154732, 5.574064, 6.348405], [5.154732, 5.574064, 14.812946], [3.608268, 2.653064, 6.348405], [3.608268, 2.653064, 14.812946], [3.608268, 2.653064, 23.277487], [-0.0, -0.0, 0.0], [-0.0, -0.0, 8.464541], [-0.0, -0.0, 16.929082], [2.921, 2.921, 8.464541], [2.921, 2.921, 16.929082], [-0.0, -0.0, 4.23227], [-0.0, -0.0, 12.696811], [-0.0, -0.0, 21.161352], [2.921, 2.921, 4.23227], [2.921, 2.921, 12.696811], [2.921, 2.921, 21.161352], [3.003494, 5.582211, 2.116135], [3.003494, 5.582211, 10.580676], [3.003494, 5.582211, 19.045217], [5.759506, 2.661211, 2.116135], [5.759506, 2.661211, 10.580676], [5.759506, 2.661211, 19.045217], [2.838506, 0.259789, 6.348405], [2.838506, 0.259789, 14.812946], [0.082494, 3.180789, 6.348405], [0.082494, 3.180789, 14.812946], [0.082494, 3.180789, 23.277487], [1.202658, 1.730012, 24.857327], [1.202658, 1.730012, 32.837921], [1.202658, 1.730012, 40.818515], [4.123658, 1.190988, 25.687945], [4.123658, 1.190988, 33.668539], [4.123658, 1.190988, 41.649133], [4.123658, 1.190988, 0.415309], [1.718342, 4.651012, 24.857327], [1.718342, 4.651012, 32.837921], [1.718342, 4.651012, 40.818515], [4.639342, 4.111988, 25.687945], [4.639342, 4.111988, 33.668539], [4.639342, 4.111988, 41.649133], [4.639342, 4.111988, 0.415309], [0.591593, 0.203109, 27.267785], [0.591593, 0.203109, 35.248379], [0.591593, 0.203109, 43.228973], [2.329407, 3.124109, 27.267785], [2.329407, 3.124109, 35.248379], [2.329407, 3.124109, 43.228973], [1.202658, 1.730012, 29.678242], [1.202658, 1.730012, 37.658836], [1.202658, 1.730012, 45.63943], [4.123658, 1.190988, 28.847624], [4.123658, 1.190988, 36.828218], [4.123658, 1.190988, 44.808812], [1.718342, 4.651012, 29.678242], [1.718342, 4.651012, 37.658836], [1.718342, 4.651012, 45.63943], [4.639342, 4.111988, 28.847624], [4.639342, 4.111988, 36.828218], [4.639342, 4.111988, 44.808812], [5.250407, 5.638891, 23.277488], [5.250407, 5.638891, 31.258082], [5.250407, 5.638891, 39.238676], [5.250407, 5.638891, 47.21927], [3.512593, 2.717891, 31.258082], [3.512593, 2.717891, 39.238676], [3.512593, 2.717891, 47.21927], [0.0, -0.0, 25.272636], [0.0, -0.0, 33.25323], [0.0, -0.0, 41.233824], [2.921, 2.921, 25.272636], [2.921, 2.921, 33.25323], [2.921, 2.921, 41.233824], [2.921, 2.921, -0.0], [0.0, -0.0, 29.262933], [0.0, -0.0, 37.243527], [0.0, -0.0, 45.224121], [2.921, 2.921, 29.262933], [2.921, 2.921, 37.243527], [2.921, 2.921, 45.224121], [2.967353, 5.594479, 27.267785], [2.967353, 5.594479, 35.248379], [2.967353, 5.594479, 43.228973], [5.795647, 2.673479, 27.267785], [5.795647, 2.673479, 35.248379], [5.795647, 2.673479, 43.228973], [2.874647, 0.247521, 23.277488], [2.874647, 0.247521, 31.258082], [2.874647, 0.247521, 39.238676], [2.874647, 0.247521, 47.21927], [0.046353, 3.168521, 31.258082], [0.046353, 3.168521, 39.238676], [0.046353, 3.168521, 47.21927]]}, "structure_after_relaxing_A": {"symbols": ["O", "O", "O", "O", "O", "O", "O", "O", "O", "O", "O", "O", "O", "O", "O", "O", "O", "O", "O", "O", "O", "O", "O", "O", "O", "O", "O", "O", "O", "O", "O", "O", "O", "Lu", "Lu", "Lu", "Lu", "Lu", "Lu", "Lu", "Lu", "Lu", "Lu", "Lu", "La", "La", "La", "La", "La", "La", "La", "La", "La", "La", "La", "O", "O", "O", "O", "O", "O", "O", "O", "O", "O", "O", "O", "O", "O", "O", "O", "O", "O", "O", "O", "O", "O", "O", "O", "O", "O", "O", "O", "O", "O", "O", "O", "O", "O", "O", "O", "O", "O", "O", "Sc", "Sc", "Sc", "Sc", "Sc", "Sc", "Sc", "Sc", "Sc", "Sc", "Sc", "Sc", "Sc", "La", "La", "La", "La", "La", "La", "La", "La", "La", "La", "La", "La", "La"], "cell": [[5.842, 0.0, 0.0], [0.0, 5.842, 0.0], [0.0, 0.0, 49.214418]], "positions": [[1.203622, 1.800414, 48.796906], [1.153194, 1.770396, 7.916285], [1.157049, 1.769438, 16.375974], [4.074194, 1.150604, 9.012797], [4.079597, 1.159891, 17.486429], [1.793207, 4.666288, 48.800808], [1.767806, 4.691396, 7.916285], [1.763849, 4.690486, 16.376179], [4.688806, 4.071604, 9.012797], [4.683205, 4.080955, 17.486633], [0.674224, 0.267193, 2.150394], [0.687268, 0.267936, 10.580676], [0.693509, 0.276008, 19.042735], [2.257427, 3.177188, 2.094475], [2.233732, 3.188936, 10.580676], [2.227953, 3.196323, 19.042985], [1.150736, 1.776407, 4.781143], [1.153194, 1.770396, 13.245067], [1.135296, 1.79308, 21.708111], [4.06663, 1.149914, 3.674606], [4.074194, 1.150604, 12.148555], [4.072774, 1.153908, 20.627661], [1.763914, 4.692061, 4.773572], [1.767806, 4.691396, 13.245067], [1.788054, 4.715702, 21.705466], [4.688981, 4.074283, 3.67185], [4.688806, 4.071604, 12.148555], [4.692564, 4.073524, 20.630304], [5.147864, 5.574006, 6.353445], [5.154732, 5.574064, 14.812946], [3.608715, 2.653322, 6.343884], [3.608268, 2.653064, 14.812946], [3.558036, 2.685638, 23.27038], [0.015559, 0.009003, 0.068801], [0.0, 0.0, 8.464541], [0.001487, 0.003581, 16.929919], [2.921, 2.921, 8.464541], [2.919205, 2.924722, 16.929893], [-0.012172, 0.006398, 4.244061], [0.0, 0.0, 12.696811], [0.014665, 0.005531, 21.156181], [2.923175, 2.921772, 4.224721], [2.921, 2.921, 12.696811], [2.905594, 2.927112, 21.155294], [2.991233, 5.586215, 2.095667], [3.003494, 5.582211, 10.580676], [3.009028, 5.588099, 19.053042], [5.763808, 2.679781, 2.100804], [5.759506, 2.661211, 10.580676], [5.752764, 2.666236, 19.052855], [2.832598, 0.260974, 6.345364], [2.838506, 0.259789, 14.812946], [0.08328, 3.181139, 6.349026], [0.082494, 3.180789, 14.812946], [0.059786, 3.170938, 23.297944], [1.213327, 1.713361, 24.856479], [1.202658, 1.730012, 32.837921], [1.204232, 1.730397, 40.817818], [4.130733, 1.190072, 25.704153], [4.123658, 1.190988, 33.668539], [4.125397, 1.191004, 41.648015], [4.063588, 1.210804, 0.520144], [1.708904, 4.634915, 24.85834], [1.718342, 4.651012, 32.837921], [1.719426, 4.650247, 40.81902], [4.633323, 4.110751, 25.702808], [4.639342, 4.111988, 33.668539], [4.641209, 4.112305, 41.646737], [4.627419, 4.077378, 0.52749], [0.587279, 0.196073, 27.266386], [0.591593, 0.203109, 35.248379], [0.595776, 0.204832, 43.226244], [2.333885, 3.115727, 27.266107], [2.329407, 3.124109, 35.248379], [2.334612, 3.125244, 43.233914], [1.199402, 1.728468, 29.675226], [1.202658, 1.730012, 37.658836], [1.21451, 1.727061, 45.644526], [4.120458, 1.183071, 28.85323], [4.123658, 1.190988, 36.828218], [4.13563, 1.203261, 44.803686], [1.721147, 4.649471, 29.674513], [1.718342, 4.651012, 37.658836], [1.719909, 4.650377, 45.641332], [4.641938, 4.103992, 28.85344], [4.639342, 4.111988, 36.828218], [4.639173, 4.117261, 44.795975], [5.205736, 5.607768, 23.27043], [5.251918, 5.636491, 31.258686], [5.250407, 5.638891, 39.238676], [5.229077, 5.625899, 47.198674], [3.510709, 2.715366, 31.258674], [3.512593, 2.717891, 39.238676], [3.532634, 2.712694, 47.246732], [-0.01526, -0.006776, 25.268981], [0.0, 0.0, 33.25323], [0.001546, 0.000666, 41.232854], [2.933402, 2.915816, 25.269063], [2.921, 2.921, 33.25323], [2.922464, 2.92158, 41.235645], [2.907917, 2.931647, 0.064346], [-0.001523, -0.005116, 29.26264], [0.0, 0.0, 37.243527], [0.001141, 1e-05, 45.218992], [2.92158, 2.91631, 29.262678], [2.921, 2.921, 37.243527], [2.932905, 2.926857, 45.234293], [2.96142, 5.588862, 27.273777], [2.967353, 5.594479, 35.248379], [2.970722, 5.595604, 43.22885], [5.798795, 2.666492, 27.273815], [5.795647, 2.673479, 35.248379], [5.799449, 2.675272, 43.225412], [2.857617, 0.252159, 23.29834], [2.875742, 0.245499, 31.25846], [2.874647, 0.247521, 39.238676], [2.877264, 0.264693, 47.215189], [0.044931, 3.166214, 31.258618], [0.046353, 3.168521, 39.238676], [0.057856, 3.168897, 47.207792]]}}, "run_times": ["r²SCAN relaxation of a strained layer in the DFT code, 4 runs (20 atoms): 30 to 85 s each on 16 vCPUs (AMD EPYC).", "r²SCAN bands and permittivity of a strained layer in the DFT code, 2 runs (20 atoms): 67 to 155 s each on 16 vCPUs (AMD EPYC).", "r²SCAN, HSE06, dielectric-dependent hybrid and spin–orbit levels of a strained layer in the DFT code, 2 runs (20 atoms): 140 to 380 s each on 16 vCPUs (AMD EPYC, Intel Xeon).", "r²SCAN relaxation of the superlattice (120 atoms): 335 s on 16 vCPUs (AMD EPYC)."]}